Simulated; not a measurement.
{"formula": "Ag2Zn3F8", "space_group": "C2/m", "property": "point defect", "of": {"defect": "Sr on Ag's site"}, "method": {"name": "r²SCAN supercell at one k-point, searched from several starting structures in PBEsol, corrected for its size, and set against HSE06's band edges", "program": "VASP 6.6.1, with our DFT code for the band edges and the permittivity, and pydefect 0.10.1 for the correction"}, "notes": ["Charges from +1 to −1 were calculated, in a supercell of 78 atoms whose images lie 10.6 Å apart. There, at one mean-value k-point, away from Γ, VASP relaxed ten defect structures with PBEsol, and then, with r²SCAN, the best at each charge that the defect held. A relaxation stops, often at its first step in the second functional, once it is predicted to gain under 4 meV more in the first or 8 meV in the second, and that gain is counted. One that runs out of steps may have up to 50 meV left. The size correction (after Kumagai and Oba) uses a static permittivity of 6.9 to 8.3 by axis.", "Only the nearest neighbours are listed, so longer bonds may be left out.", "The remaining notes are on the crystal's structure and ground state.", "r²SCAN puts Cu's and Ag's filled d levels too high, so such a compound's gap is typically 1 to 2 eV too narrow, and can close."], "caution": "Some of these results are doubtful; see the notes after them.", "structure": {"cell": {"a": 10.942, "b": 6.244, "c": 5.277, "beta": 92.03}, "sites": [["Ag", "4i", 0.2786, 0, 0.9839], ["Zn", "2a", 0, 0, 0], ["Zn", "4h", 0, 0.2585, 0.5], ["F", "4i", 0.0974, 0, 0.6749], ["F", "4i", 0.3969, 0, 0.3633], ["F", "8j", 0.0988, 0.223, 0.1886]], "relaxed_in": "r²SCAN", "starting_structure": "a calculated one from the Alexandria database"}, "values": {"stable_charges": null, "transition_levels": null, "formation_energy_with_fermi_level_at_valence_band_top_eV": null, "formation_energy_with_fermi_level_in_mid_gap_eV": null}, "ground_state": {"method": "r²SCAN", "program": "our DFT code", "energy_above_hull_meV_per_atom": 57, "magnetic_order": "none"}, "notes_on_the_results": {"notes": ["The band edges are HSE06's, by our DFT code, 3.6 eV apart. Aligned by the mean electrostatic potential, HSE06's valence-band top lies 1.08 eV below r²SCAN's, and its conduction-band bottom 0.55 eV above r²SCAN's, whose gap is 1.97 eV with the supercell's settings. Unless it is said below, a deep level stays put while those edges move, so its depth changes by that edge's shift.", "The defect's levels aren't settled, since at a charge of −1 the whole cell rearranged. Started from the same rearrangement, the perfect supercell gains nothing that matters in PBEsol, so the rearrangement is the defect's own, and reaches too far for this cell.", "The study goes on without counting those runs of the defect, so none of the numbers below is settled. That leaves no calculated state at a charge of −1, though one there may be stable. It may lie far lower, so any formation energy below may be far too high, and any charge beyond those that were calculated is a guess. As the Fermi level rises through the gap, the defect's charge goes from +1 to 0. (+1/0) is shallow: no deeper state of its electron was found, and a hydrogen-like model with a calculated band mass of 0.5 free-electron masses binds it by roughly 0.12 eV.", "At a charge of +1, it has 6 F at 2.37 to 2.54 Å, where Ag had 6 F at 2.35 to 2.67 Å.", "Formation energy, not settled: 0.78 eV with the Fermi level in mid-gap (−1.02 eV at the valence-band top and 2.46 eV at the conduction-band bottom), under the conditions of growth that favour the defect most, with chemical potentials, counted from the elements at 0 K, of −8.33 eV for Sr and −0.17 eV for Ag, in equilibrium with solid ZnF₂ from the Materials Project, solid AgZnF₃ (structure by analogy), solid Ag₂F from the Materials Project and solid SrF₂ from the Materials Project. Where the energy is below zero, the defect would form until it had moved the Fermi level. These energies put the crystal 57 meV per atom above its competing phases of other formulas, so it is taken as level with them, which narrows the chemical potentials' range or fixes them.", "At a charge of −1 at least one starting structure didn't settle, or rearranged the whole cell, and is left out. At a charge of −1 the extra electrons spread widely from each of the search's usual starting structures that settled in PBEsol, whose conduction band lies too low. So four distorted starting structures were relaxed again at a k-point where that band lies 0.91 eV higher. The lowest structure that kept those electrons localised is the best at that charge back at the usual k-point, but its distortion reaches too far for this cell. A DX centre isn't ruled out.", "These further numbers aren't settled. A state at a charge of −1 isn't counted, since the whole cell rearranged. If it is counted, then by r²SCAN's own states, at +1 and −1, (+1/−1) lies 0.16 eV below the conduction-band bottom."], "on_the_method": {"known_error": "Twenty donors' levels were 0.15 eV from measured ones on average, but the seven deeper than 0.1 eV were 0.4 off and the worst 1.4; formation energies were 0.5 eV off for Schottky and Frenkel pairs, nearly all in halides, and a like calculation of neutral oxygen vacancies was 0.8 eV off."}}, "run_times": {"this_property": ["Our DFT code, r²SCAN single point (13 atoms, 50 k-points): 7 s on 4 vCPUs (Intel Xeon).", "Our DFT code, HSE06 single point (13 atoms, 50 k-points): 31 s on 16 vCPUs (AMD EPYC).", "Our DFT code, r²SCAN single point with band energies (13 atoms, 135 k-points, bands at 4 k-points): 11 s on 4 vCPUs (Intel Xeon).", "Our DFT code, r²SCAN DFPT Γ-point phonons, permittivity and Born charges with their ground state (13 atoms, 90 k-points, further k-points of its own for the field's response): 63 s on 16 vCPUs (Intel Xeon).", "pydefect, finite-size charge corrections, 11 runs: 2 to 3 s each on 4 vCPUs, summing to 24 s.", "Its runs, timed or not, include those on the perfect crystal, and any on an element, but not those behind its hull of competing phases."]}}